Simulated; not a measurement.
{"formula": "KZn4(BO3)3", "space_group": "P2/c", "property": "an insulator's quasiparticle gap, as photoemission measures it", "method": {"name": "G₀W₀, starting from the crystal as relaxed in r²SCAN", "program": "dft", "settings": {"start": "PBE"}, "as_run": ["G₀W₀ from PBE, by the DFT code, on the structure that r²SCAN relaxed in the DFT code, with the screening's full dependence on frequency and without spin–orbit coupling or phonons. G₀W₀'s gap includes the effect of the self-energy's off-diagonal terms."], "by_quantity": ["band gap, least direct gap: G₀W₀ from PBE"], "in_general": "One step of many-body perturbation theory corrects a starting functional's band edges for screened exchange and correlation. Excitons, phonons and spin–orbit coupling, which usually lower absorption edges, are left out. Started from r²SCAN it averaged 0.1 eV above 24 simple solids' measured gaps, and started from HSE06 0.3, scattering by 0.2. Those tests extrapolated the basis, where this calculation takes the DFT code's correction for it, and their errors needn't hold where compact d or f levels form a band edge. None of these tests had the self-energy's off-diagonal terms. The DFT code calculates the quasiparticle levels. Our own scripts extrapolate them in k-points, apply the DFT code's correction for the incomplete basis and the effect of its off-diagonal terms, interpolate the corrections onto the crystal's denser bands, and for heavy atoms may estimate spin–orbit coupling from its effect in r²SCAN.", "caveats": ["One step of GW depends on its start. From PBE it usually leaves gaps too narrow, most with shallow filled d levels, or where it more than doubles PBE's gap."]}, "caution": "Some of these results are doubtful; see the notes after them.", "structure": {"cell": {"a": 6.891, "b": 4.99, "c": 12.508, "beta": 92.81}, "sites": [["K", "2e", 0, 0.2012, 0.25], ["Zn", "4g", 0.208, 0.337, 0.5601], ["Zn", "4g", 0.4881, 0.1515, 0.1231], ["B", "2f", 0.5, 0.6557, 0.25], ["B", "4g", 0.1868, 0.1507, 0.9502], ["O", "2f", 0.5, 0.3793, 0.25], ["O", "4g", 0.039, 0.2497, 0.8882], ["O", "4g", 0.2576, 0.1091, 0.4337], ["O", "4g", 0.2742, 0.2943, 0.0347], ["O", "4g", 0.4072, 0.2066, 0.6674]], "relaxed_in": "r²SCAN", "starting_structure": "a measured one from the Crystallography Open Database"}, "values": {"band_gap_by_G₀W₀_from_PBE_in_eV": 5.77, "least_direct_gap_by_G₀W₀_from_PBE_in_eV": 5.83, "excess_of_the_least_direct_gap_over_the_band_gap_by_G₀W₀_from_PBE_in_eV": 0.06}, "notes_on_the_results": {"notes": ["G₀W₀ from PBE, by the DFT code, on the structure that r²SCAN relaxed in the DFT code, with the screening's full dependence on frequency and without spin–orbit coupling or phonons. G₀W₀'s gap includes the effect of the self-energy's off-diagonal terms.", "Band gap by G₀W₀: 5.77 eV, indirect, from the zone-boundary point k = (0.5, 0.5, 0) to Γ. The least direct gap is 5.83 eV, at Γ. In r²SCAN the valence-band top is at the zone-boundary point k = (0.5, 0.5, −0.5), where G₀W₀'s band is too near its own top to tell which is higher. Here k is in the reciprocal axes of the conventional cell.", "In PBE, G₀W₀'s two edge states lie 2.96 eV apart. With bare exact exchange in place of PBE's exchange and correlation they would lie 13.6 eV apart, so screening and the bands' mixing together take back 7.8 eV. The quasiparticles' weights Z are 0.78 at the top and 0.85 at the bottom.", "Convergence: 16 k-points, with the screening and the empty bands cut off at 100 eV, give an unconverged 5.19 eV between the two states that form the edges once the basis is corrected, but before the bands mix. Extrapolating the mesh, from 8 and 16 points, changes that by −0.01 eV. The DFT code's own correction for the incomplete basis, taken from two further runs on that finer mesh, one without it and one with it and with the program's own choice of bands and screening cutoff, changes it by +0.64 eV. The self-energy's off-diagonal terms, which let the bands mix, are from one more run on that mesh, and change the gap by −0.06 eV. The numerical error is about ±0.26 eV, mostly from the basis. That error's share from the basis isn't measured for this crystal, but is taken as 40% of the correction, and at least 0.25 eV. That of the mixing isn't estimated, and is left out.", "Where PBE mixes Zn's filled 3d levels into the valence top, the off-diagonal terms can undo part of that and raise the top, though no second code has checked by how much. The weights Z, the gaps between the same states and any remark on the bands' order are for the states before they mix. The compact d levels of Zn converge very slowly with the basis in GW, so where they form a band edge, the gap rests on the DFT code's correction for that basis, and may be off by a few tenths of an eV. But its accuracy isn't established for Zn, where the error may be larger. Spin–orbit coupling changes r²SCAN's gap by under 0.02 eV.", "The self-energy's off-diagonal terms, which G₀W₀ usually leaves out, are included here. They change its band gap by −0.06 eV, and that figure may be off by an amount that isn't measured for this crystal."], "on_the_method": {"caveats": ["Where PBE mixes Zn's filled 3d levels into the valence top, the off-diagonal terms can undo part of that and raise the top, though no second code has checked by how much. The weights Z, the gaps between the same states and any remark on the bands' order are for the states before they mix. The compact d levels of Zn converge very slowly with the basis in GW, so where they form a band edge, the gap rests on the DFT code's correction for that basis, and may be off by a few tenths of an eV. But its accuracy isn't established for Zn, where the error may be larger.", "The self-energy's off-diagonal terms, which G₀W₀ usually leaves out, are included here. They change its band gap by −0.06 eV, and that figure may be off by an amount that isn't measured for this crystal.", "The numerical error is about ±0.26 eV, mostly from the basis. That error's share from the basis isn't measured for this crystal, but is taken as 40% of the correction, and at least 0.25 eV. That of the mixing isn't estimated, and is left out."], "uncertainty_of_the_calculation": {"band gap": "0.26 eV"}}}, "run_times": {"this_calculation": ["G₀W₀@PBE quasiparticle energies with their ground state, 2 runs (34 atoms, 1,096 bands, 100 eV screening cutoff): 2.9 min (8 k-points) and 10 min (16 k-points) on 16 vCPUs (AMD EPYC).", "G₀W₀@PBE quasiparticle energies without the basis correction, with their ground state (34 atoms, 16 k-points, 1,096 bands, 100 eV screening cutoff): 7.0 min on 4 vCPUs (Intel Xeon).", "G₀W₀@PBE quasiparticle energies with the basis correction, with their ground state (34 atoms, 16 k-points, 672 bands, 100 eV screening cutoff): 1.8 min on 4 vCPUs (Intel Xeon).", "G₀W₀@PBE quasiparticle energies with the basis correction and off-diagonal terms, with their ground state (34 atoms, 16 k-points, 672 bands, 100 eV screening cutoff): 3.5 min on 4 vCPUs (Intel Xeon).", "r²SCAN single point with band energies (34 atoms, 24 k-points, bands at 6 k-points): 5 s on 16 vCPUs (AMD EPYC).", "r²SCAN+SOC single point with band energies (34 atoms, 24 k-points, with a search for the band edges over many further k-points): 95 s on 16 vCPUs (Intel Xeon).", "Together these used 4.7 vCPU-hours."]}}